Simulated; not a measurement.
{"formula": "Ba3Pd3Zn2", "space_group": "Cmcm", "property": "plasma frequency and Fermi velocity", "method": {"name": "r²SCAN", "program": "The DFT code and BoltzTraP2 26.3.1", "known_error": "In our tests on 28 metals, its plasma frequencies missed the measured ones by 13% in the median and were mostly too high, most of all in the magnets Fe and FeSn, at 1.7 and 2.6 times the measured."}, "notes": ["BoltzTraP2 interpolated the bands from 620 irreducible k-points. The sums over the Fermi surface are at 300 K, without spin–orbit coupling. The plasma frequency is Drude's, unscreened. All electrons are taken to have one mean free path λ, which isn't calculated. Correlations that make electrons heavier are left out."], "values": {"plasma_frequency_eV": 2.39, "rms_fermi_velocity_1e5_m_per_s": 3.71, "resistivity_times_mean_free_path_1e-16_ohm_m2": 33.5, "lowest_plasma_frequency_eV": 1.96, "highest_plasma_frequency_eV": 2.79, "resistivity_times_mean_free_path_along_best_axis_1e-16_ohm_m2": 25.5, "resistivity_times_mean_free_path_along_worst_axis_1e-16_ohm_m2": 44.9}, "structure": {"cell": {"a": 4.614, "b": 11.76, "c": 15.603}, "sites": [["Ba", "4c", 0, 0.1299, 0.25], ["Ba", "8f", 0, 0.4139, 0.1054], ["Pd", "4c", 0, 0.8073, 0.25], ["Pd", "8f", 0, 0.1314, 0.039], ["Zn", "8f", 0, 0.2875, 0.5896]], "relaxed_in": "r²SCAN", "starting_structure": "a calculated one from the Alexandria database"}, "ground_state": {"method": "r²SCAN", "program": "dft", "energy_above_hull_meV_per_atom": 34, "magnetic_order": "none"}, "notes_on_the_results": {"notes": ["The plasma frequency is 2.79 eV along c, 2.36 along a and 1.96 along b, with a root mean square of 2.39. On their own k-mesh, these sums have 0.42 states per eV and atom at the Fermi level.", "The resistivity times λ is 25.5 × 10⁻¹⁶ Ω m² along c, 35.7 along a and 44.9 along b, with a harmonic mean of 33.5."]}, "run_times": {"this_property": ["r²SCAN single point with band energies, 7 runs (16 atoms, 120 k-points): from 18 s (bands at 42 k-points) to 82 s (bands at 620 k-points) on 16 vCPUs (Intel Xeon), summing to 6.2 min.", "BoltzTraP2, band interpolation and Boltzmann transport, 4 runs (16 atoms, 8 bands): from 2 s (42 irreducible k-points) to 4 s (620 irreducible k-points) on 4 vCPUs (AMD EPYC), summing to 12 s.", "Together these used 1.7 vCPU-hours."]}}